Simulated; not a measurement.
{"formula": "FeMo2S4", "space_group": "C2/c", "property": "a calculation that gave no result", "of": {"calculation": "magnetocrystalline anisotropy", "settings": {"functional": "r2SCAN", "self-consistent": false}}, "method": {"name": "magnetocrystalline anisotropy, for the crystal as relaxed in r²SCAN", "program": "dft"}, "notes": ["The remaining notes are on the crystal's structure and ground state.", "r²SCAN's large moments can open a gap in a chalcogenide or pnictide of Fe, Co or Ni that is really a metal, as FeSe is, though a real gap may also be over twice as wide.", "r²SCAN can choose the wrong magnetic order, or give one to a crystal that really has none.", "r²SCAN puts the magnetic metals Cr, Fe and Co too low in energy beside many of their compounds, so this crystal's energy above the hull may be too high."], "structure": {"cell": {"a": 11.9, "b": 6.557, "c": 13.024, "beta": 114.92}, "sites": [["Fe", "8f", 0.241, 0.1232, 0.2496], ["Mo", "8f", 0.0897, 0.1512, 0.9923], ["Mo", "8f", 0.0985, 0.4009, 0.4939], ["S", "8f", 0.0177, 0.1283, 0.1344], ["S", "8f", 0.0387, 0.3807, 0.6466], ["S", "8f", 0.2348, 0.133, 0.8872], ["S", "8f", 0.2471, 0.3797, 0.3948]], "relaxed_in": "r²SCAN", "starting_structure": "a measured one from the Crystallography Open Database"}, "ground_state": {"method": "r²SCAN", "program": "dft", "energy_above_hull_meV_per_atom": 69, "magnetic_order": "antiferromagnetic"}, "notes_on_the_results": {"notes": ["The anisotropy is not settled, since the spins' response to spin–orbit coupling comes out unstable. An unstable response may be the method's fault, or the calculated collinear order may be no minimum.", "The remaining notes are on the crystal's structure and ground state.", "The crystal's relaxation began in space group Cc with 28 atoms in the primitive cell, and ended within 0.03 Å of the higher symmetry of space group C2/c."]}, "run_times": {"this_calculation": ["r²SCAN single point with force-theorem magnetic anisotropy, stopped by an error, 3 runs (28 atoms, 32 k-points, spin-polarised): 3.6 to 4.3 min each on 16 vCPUs (AMD EPYC), summing to 12 min."]}}